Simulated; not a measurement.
{"formula": "HgSH", "space_group": "P2_1/c", "property": "refractive index and optical absorption", "method": {"name": "r²SCAN+rVV10 by independent particles, moved to HSE06's gap, without excitons, local fields, phonons or spin–orbit coupling", "program": "dft", "known_error": "In our tests on three crystals of molecules or rare-gas atoms the refractive index was 6 to 9% too high, partly because their relaxed cells are denser than the measured ones."}, "notes": ["If p, d or f levels of Hg form a band edge, spin–orbit coupling mixes them, which can shrink the spread between polarisations.", "The onsets rest on HSE06's gap, which is too narrow in such crystals, and leave out excitons, which lower a real edge and so take back much of that error, or reverse it. In our two tests, that gap lay 0.3 and 0.4 eV above the measured edge of absorption.", "Coordinates of k are in the reciprocal axes of the conventional cell."], "caution": "The crystal's structure or ground state is in some doubt; see the notes after the results.", "values": {"refractive_index_at_long_wavelengths": 2.52, "electronic_permittivity": 6.36, "refractive_index_at_589_nm": 2.76, "refractive_index_at_589_nm_by_polarisation": {"along b": 2.44, "at 53° from c": 2.45, "at 27° from a": 3.31}, "birefringence_at_long_wavelengths": 0.629, "birefringence_at_589_nm": 0.868, "abbe_number": null, "onset_of_direct_absorption_at_1_per_μm_eV": 2.73, "onset_above_band_gap_eV": 0.28, "onset_of_direct_absorption_at_10_per_μm_eV": 3.23, "direct_absorption_at_589_nm_per_μm": 0, "efficiency_of_an_ideal_solar_cell_0.5_μm_thick_by_direct_absorption_percent": 7.0}, "structure": {"cell": {"a": 6.305, "b": 6.478, "c": 6.401, "beta": 115.35}, "sites": [["Hg", "4e", 0.1491, 0.047, 0.4169], ["H", "4e", 0.2702, -0.0944, 0.049], ["S", "4e", 0.3656, 0.0753, 0.1766]], "relaxed_in": "r²SCAN+rVV10", "starting_structure": "a calculated one from the Alexandria database"}, "ground_state": {"method": "r²SCAN+rVV10", "program": "dft", "energy_above_hull_meV_per_atom": 40, "magnetic_order": "none"}, "notes_on_the_results": {"notes": ["Every transition is moved up by 0.49 eV, which makes the least direct gap 2.69 eV, as in HSE06. The band gap in HSE06 is 2.45 eV, and without phonons nothing is absorbed between the two.", "The transition across r²SCAN+rVV10's least direct gap, at the zone-boundary point k = (0.5, 0, 0), is allowed: its Kane energy 2|p|²/m is 4.24 eV, as a mean over polarisations.", "Some polarisation reaches 1 per μm at 2.69 eV, and at 3.15 eV all of them do, a spread of 0.46 eV. The first polarisation lies at 8° from a and the last along b, 90° apart.", "Up to 10 eV, the mean ε₂, smoothed by 0.1 eV, has a peak of 12 at 4.1 eV.", "The mean index rises by 0.2488 from 656 to 486 nm, for an Abbe number of 7.1, which doesn't count, since the crystal absorbs at or near those wavelengths.", "Sunlight (AM1.5G) offers 6.8 mA/cm² above the band gap of 2.45 eV, of which a film 500 nm thick on a mirror, with no reflection at its front, absorbs 3.6 by direct transitions. With only the radiative loss of a perfect absorber with that gap, a film's efficiency would be 7.0%.", "The remaining notes are on the crystal's structure and ground state.", "The crystal's relaxation moved far from the starting structure.", "In our tests on crystals of molecules, so narrow a gap in r²SCAN+rVV10 was typically 25 to 40% narrower than HSE06's, which may itself be too narrow."]}, "run_times": {"this_property": ["HSE06 single point with band energies (12 atoms, 40 k-points, bands at 1 k-point): 42 s on 16 vCPUs (Intel Xeon).", "r²SCAN+rVV10 single point with independent-particle optics (12 atoms, 72 k-points, 36-point k-mesh for the optics, 100 bands, k·p interpolation between the k-points): 82 s on 4 vCPUs (Intel Xeon).", "r²SCAN+rVV10 single point with independent-particle optics (12 atoms, 72 k-points, 1 k-point for the optics, 20 empty bands): 37 s on 4 vCPUs (Intel Xeon).", "Together these used 19 vCPU-minutes."]}}